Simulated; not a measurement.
{"formula": "CoSi", "space_group": "Pm-3m", "property": "magnetic moments under pressure", "method": {"name": "r²SCAN, from cells of slightly less and more volume with the shape and atoms relaxed, at 0 K", "program": "dft", "known_error": "In our tests of r²SCAN on three strongly magnetic metals, the net moment's fall with pressure was within 12% of the measured one in two of them, but three times too small in YFe₂, and in 29 crystals whose d ln m/d ln V was 1 or more, another meta-GGA found no magnetic order in half, and typically differed by a factor of two in the rest."}, "notes": ["The remaining notes are on the crystal's structure and ground state.", "A real form can lie above another if it is made at high pressure or temperature. DFT can also misrank two forms, as r²SCAN puts rutile above anatase, and hcp Co above bcc.", "r²SCAN puts the magnetic metals Cr, Fe and Co too low in energy beside many of their compounds, so one that has been made can seem unstable, most of all where that element is among its competing phases.", "r²SCAN can give a metal moments that are too large, or that the real one lacks, and can choose the wrong order."], "caution": "The crystal's structure or ground state is in some doubt; see the notes after the results.", "values": {"log_moment_slope_with_log_volume": 1.15, "hydrostatic_bulk_modulus_GPa": 222}, "measured": ["Measured on CoSi (P213): bulk modulus 207 GPa."], "structure": {"cell": {"a": 2.763}, "sites": [["Co", "1a", 0, 0, 0], ["Si", "1b", 0.5, 0.5, 0.5]], "relaxed_in": "r²SCAN", "starting_structure": "a calculated one from the Materials Project"}, "ground_state": {"method": "r²SCAN", "program": "dft", "energy_above_hull_meV_per_atom": 154, "magnetic_order": "ferromagnetic"}, "notes_on_the_results": {"notes": ["With 2% less and more volume (steps of 0.02 in ln V), and the shape and atoms relaxed, in the same magnetic order, the pressure changes by +4.59 and −4.30 GPa, which is a bulk modulus of 222 GPa.", "The integral of the spin density's size, which is 0.53 μB per atom, changes by −2.47% when squeezed and by +2.13% when stretched, so d ln m/d ln V is 1.15. The net moment changes by −0.013 and +0.010 μB per formula unit.", "The remaining notes are on the crystal's structure and ground state.", "The crystal lies 154 meV per atom above another structure of this formula, a measured one (COD 1010036) in space group P2_13."]}, "run_times": {"this_property": ["r²SCAN relaxation in a fixed cell, 3 runs (2 atoms, 9,826 k-points, spin-polarised, 1 step): 8 to 11 s each on 4 vCPUs (AMD EPYC), summing to 27 s."]}}